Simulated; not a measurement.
{"formula": "BaSn3O4", "space_group": "P-62c", "property": "lattice thermal conductivity", "of": {"temperature_K": 300}, "method": {"name": "the phonons' Boltzmann equation with three-phonon, four-phonon and isotope scattering, and wave-like tunnelling between branches, on forces from r²SCAN", "program": "The DFT code, phono3py 4.13 and FourPhonon 1.3, with our own scripts for the force constants", "known_error": "In our test of r²SCAN near 300 K on 44 crystals that are bonded in three dimensions, it lay typically 13% above single crystals' measured values and 50% above polycrystals', and one in ten was off by a factor of 2."}, "notes": ["The crystal is taken as perfectly ordered, and any mixing of its elements on one kind of site, as in a solid solution, would usually lower the conductivity, and greatly if their masses differ widely.", "The conductivity is a mean over directions, for the perfect lattice as it is at 0 K, whether or not that survives to this temperature.", "The force constants were fitted to the forces in 84 randomly displaced supercells, with Born charges found by perturbation theory with r²SCAN.", "The strongest bonds set the cubic forces' share, which says little of a loosely held atom.", "The carriers' medians are weighted by the heat that each mode carries, and that of the free path needn't be the product of the other two. These medians follow whichever modes still carry the heat, so more scattering can raise them.", "The carriers' speed along a direction is only its part that way, and the figures that name no direction are of the mean.", "Branches are counted from the lowest at each wavevector.", "The phonons' mesh has 441 wavevectors, and a listed mode's share of the heat is that of all its equivalent wavevectors together. The modes nearest Γ also stand for the longer waves that the mesh misses, so their shares, and those of the lowest frequencies, depend on the mesh.", "Tunnelling between branches is in the conductivity, and is left out of the shares of the heat and of the medians.", "The grains' walls are taken to scatter every phonon. The values by axis within one grain have the bulk crystal's tunnelling.", "Wavevectors q are in the reciprocal axes of the conventional cell.", "The values leave out spin–orbit coupling.", "The remaining notes are on the crystal's structure and ground state.", "The gap in r²SCAN is typically 20 to 30% too narrow, by our tests."], "caution": "Some of these results are doubtful; see the notes after them.", "structure": {"cell": {"a": 7.706, "c": 6.069}, "sites": [["Ba", "2c", "1/3", "2/3", 0.25], ["Sn", "6h", 0.3464, 0.162, 0.25], ["O", "2d", "2/3", "1/3", 0.25], ["O", "6g", 0.3832, 0, 0]], "relaxed_in": "r²SCAN", "starting_structure": "a calculated one, made by putting other elements into a structure from the Materials Project or the Crystallography Open Database and relaxing it with the learned potential PET-OMat"}, "values": {"conductivity_W_per_m_K": 3.6, "conductivity_by_axis_W_per_m_K": {"a": 1.9, "b": 1.9, "c": 7.0}, "isotopically_pure_conductivity_W_per_m_K": 3.6, "conductivity_in_100_nm_grains_W_per_m_K": 2.3, "conductivity_by_axis_within_one_100_nm_grain_W_per_m_K": {"a": 1.1, "b": 1.1, "c": 4.8}, "frequency_below_which_heat_is_carried_in_100_nm_grains_cm-1": {"50%": 47, "90%": 202}, "percent_of_heat_by_the_lowest_three_branches_in_100_nm_grains": 66, "lattice_thermal_diffusivity_mm2_per_s": 2.0, "isochoric_heat_capacity_MJ_per_m3_K": 1.82, "heat_carriers": {"median_free_path_nm": 41, "median_speed_km_per_s": 2.1, "median_lifetime_ps": 21, "percent_of_heat_capacity_that_carries_half_the_heat": 0.95}, "heat_carriers_along_the_best_direction": {"median_speed_km_per_s": 2.0, "median_lifetime_ps": 13, "percent_of_heat_capacity_that_carries_half_the_heat": 1.1}, "heat_carriers_along_the_worst_direction": {"median_speed_km_per_s": 1.3, "median_lifetime_ps": 36, "percent_of_heat_capacity_that_carries_half_the_heat": 0.21}, "frequency_below_which_heat_is_carried_cm-1": {"50%": 35, "90%": 118}, "percent_of_heat_by_frequency_cm-1": {"0 to 25": 31, "25 to 50": 38, "50 to 75": 15, "75 to 100": 3, "100 to 125": 3, "125 to 150": 2, "150 to 175": 0, "175 to 200": 1, "200 to 225": 1, "225 to 250": 1, "over 250": 5}, "percent_of_heat_by_branch": {"1": 30, "2": 24, "3": 24, "4": 3, "5": 4, "6": 1, "7 to 48": 15}, "modes_that_carry_the_most_heat": [{"branch": 3, "at": "q = (1/7, 0, 1/9)", "equivalent_wavevectors": 12, "frequency_cm-1": 36, "speed_km_per_s": 3.9, "lifetime_ps": 25, "percent_of_heat": 6.4}, {"branch": 1, "at": "q = (1/7, 0, 1/9)", "equivalent_wavevectors": 12, "frequency_cm-1": 18, "speed_km_per_s": 2.1, "lifetime_ps": 73, "percent_of_heat": 5.4}, {"branch": 2, "at": "q = (1/7, 0, 0)", "equivalent_wavevectors": 6, "frequency_cm-1": 17, "speed_km_per_s": 2.3, "lifetime_ps": 90, "percent_of_heat": 4.6}, {"branch": 3, "at": "q = (1/7, 0, 0)", "equivalent_wavevectors": 6, "frequency_cm-1": 21, "speed_km_per_s": 2.8, "lifetime_ps": 57, "percent_of_heat": 4.3}, {"branch": 3, "at": "q = (0, 0, 1/9)", "equivalent_wavevectors": 2, "frequency_cm-1": 28, "speed_km_per_s": 4.4, "lifetime_ps": 66, "percent_of_heat": 3.9}, {"branch": 2, "at": "q = (1/7, 0, 1/9)", "equivalent_wavevectors": 12, "frequency_cm-1": 21, "speed_km_per_s": 2.1, "lifetime_ps": 47, "percent_of_heat": 3.5}, {"branch": 1, "at": "q = (1/7, 0, 0)", "equivalent_wavevectors": 6, "frequency_cm-1": 10, "speed_km_per_s": 1.4, "lifetime_ps": 170, "percent_of_heat": 3.2}, {"branch": 2, "at": "q = (0, 0, 1/9)", "equivalent_wavevectors": 2, "frequency_cm-1": 15, "speed_km_per_s": 2.4, "lifetime_ps": 130, "percent_of_heat": 2.3}], "heat_capacity_weighted_anharmonic_linewidth_percent_of_frequency": 2.7, "cubic_forces_at_classical_thermal_displacements_percent_of_harmonic": 18, "four_phonon_percent_of_heat_carrying_phonons_scattering": 6, "tunnelling_percent_of_conductivity": 5}, "ground_state": {"method": "r²SCAN", "program": "dft", "energy_above_hull_meV_per_atom": 33, "magnetic_order": "none"}, "notes_on_the_results": {"notes": ["The conductivity would be 7% higher without four-phonon scattering, and 1% lower in the relaxation-time approximation.", "Our own correction for the longest sound waves, which phono3py's mesh samples poorly, gives 14% of the conductivity.", "Tunnelling isn't calculated again for the mean values without four-phonon scattering, with one isotope of each element and in grains, but is held at 0.18 W/(m K).", "By the fitted force constants, the lowest optical mode at Γ is 61 cm⁻¹, moving the atoms mostly perpendicular to c, with 48% of its kinetic energy on Sn and 46% on Ba; and the lowest mode of the waves that double the cell, at M, is 26 cm⁻¹, moving the atoms mostly perpendicular to c, with 66% of its kinetic energy on Sn and 25% on Ba. Under 40 cm⁻¹ the fit can be off by tens of cm⁻¹, and can hide a weak instability.", "A separate calculation of its harmonic spectrum, by frozen waves, found no imaginary mode at its own wavevectors."]}, "run_times": {"this_property": ["Drawing of randomly displaced supercells: 2 s on 4 vCPUs (AMD EPYC).", "r²SCAN single point, 70 runs: from 9 s (80 atoms, 2 k-points) to 26 s (80 atoms, 2×2×2 k-mesh) on 16 vCPUs (AMD EPYC), summing to 17 min.", "r²SCAN single point, 18 runs: from 11 s (48 atoms, 2 k-points) to 27 s (48 atoms, 4 k-points) on 4 vCPUs (AMD EPYC), summing to 5.6 min.", "r²SCAN DFPT permittivity and Born charges with their ground state (16 atoms, 80 k-points, further k-points of its own for the field's response): 25 s on 16 vCPUs (AMD EPYC).", "phono3py and FourPhonon, phonon Boltzmann transport with three-phonon scattering and randomly sampled four-phonon processes, after a fit of force constants to given forces (16 atoms, 441 three-phonon q-points): 2.2 min on 16 vCPUs (Intel Xeon).", "Together these used 5.6 vCPU-hours."]}}